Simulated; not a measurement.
{"property": "core-level binding energies and their shifts (XPS)", "surface": "amorphous Ta₂O₅ with 4.7 OH per nm²", "species": "What this step leaves on the surface.", "step": "Co-reactant's ligand exchange, on amorphous Ta₂O₅ with 4.7 OH per nm²: first Ta(NtBu)(NEt₂)₃ binds at O–H and loses NEt₂ as HNEt₂; and in this step H₂O replaces the grafted group's NEt₂ with OH, releasing HNEt₂", "equation": "O–Ta(NtBu)(NEt₂)₂* + H₂O → O–Ta(NtBu)(NEt₂)(OH)* + HNEt₂", "notation": "A star marks what is bound to the surface. The atoms before a grafted atom count the surface's hydrogens that its ligands have taken, and it may be bonded to more. NtBu is tert-butylimido and NEt₂ is diethylamido.", "molecules": ["Ta(NtBu)(NEt₂)₃, (tert-butylimido)tris(diethylamido)tantalum (TBTDET)", "H₂O, water", "HNEt₂, diethylamine"], "structure_from": "r²SCAN+rVV10 in our DFT code relaxed it, after a search with a learned potential. Nothing here shows that the step occurs, and the product may have lower forms.", "series": ["Core levels after a step on several surfaces: first Ta(NtBu)(NEt₂)₃ binds at X–H and loses NEt₂ as HNEt₂; and in this step H₂O replaces the grafted group's NEt₂ with OH, releasing HNEt₂, changing the surface"], "slab": "The slab was cut from a glass that the learned potential PET-MAD-S 1.6 quenched from the melt, and that r²SCAN+rVV10 relaxed to zero stress. Its lower part is held, and carries three split water molecules. That potential placed the water, and annealed the slab, and r²SCAN+rVV10 then chose among several forms. Here its cell has 67 O, 25 Ta, 31 H, 8 C and 2 N in all, on 1.27 nm², which makes 0.79 of the added species per nm². This is one patch of 1.3 nm² of one glass, whose sites differ from each other and from other patches'. The clean face is metastable, as a rearranged form of a slab of 102 atoms lies about 1.0 eV lower in r²SCAN+rVV10.", "definition": "A binding energy is the energy that takes one electron out of that atom's core shell, with the other electrons relaxed and the nuclei held, as in the main line of an X-ray photoelectron spectrum (XPS). It counts from the clean face's vacuum level, with the substrate's own lines held where they are on the clean face, as spectra are aligned in practice. A measured spectrum counts from the sample's Fermi level, and so lies several eV lower, so it's the distances between the lines here, the substrate's included, that compare with one. A shift is this line less the other, so that a positive one is a higher binding energy. Its initial-state part is the change in the depth of the shell's Kohn–Sham level without a hole, and its final-state part is the rest, which is negative where the hole is better screened. Satellites, multiplets and vibrations are left out.", "method": "Plane-wave PAW DFT in VASP 6.6.1, in r²SCAN, HSE06 and PBEsol, all on that one structure, with a cutoff of 450 eV, real-space projectors, Gaussian smearing of 0.05 eV, the Γ point, and the Coulomb kernel cut off across the vacuum. The PAW files are O, Ta_pv, H, C and N_GW. Each energy is the difference of two self-consistent total energies, with and without the hole (ΔSCF). The hole is spherical and has no spin, and the rest of the core is frozen. The runs have no spin. The electron leaves the slab. Our own classical correction turns the thin slab, with a hole in every cell, into a thick solid with one hole. It treats the hole as a charge in a layered dielectric (after Komsa and Pasquarello, Phys. Rev. Lett. 110, 095505, 2013), whose permittivity is the slab's own answer to a field in r²SCAN. With a hole the bands' fillings are held, with few or no empty bands, so VASP's warnings of too few bands and of their order are expected. The energy is minimised until a step gains under 3 meV, or for at most 16 steps (twice, if those still gain over 30), in PBEsol from the ground state's orbitals, and then in each other functional from the last one's. That aims at the state which grows out of the ground state, though where the hole pulls an empty level down, electrons can drift into it. Charges are Bader's, from critic2, and count the hole's own. They're only a rough guide to a shift, since a hole makes its atom's basin swell, and the border between two atoms of one element moves easily. So a species' gain of Bader electrons overstates what the hole draws from the slab, most of all where its atom is bonded to the surface. A bond here is a distance within about 0.4 Å of the sum of two covalent radii.", "scale": "The calculation gives only differences, so each functional is made to match one measured line of each element, which no shift depends on: Ta 4f7/2 at 21.6 eV from the Fermi level in tantalum (as given by the X-Ray Data Booklet), with HSE06 made to match r²SCAN on TaCl5 gas instead; O 1s at 539.9 eV in H2O gas (as given by Ozaki et al., 2016); N 1s at 405.52 eV in NH3 gas (as given by Jana and Herbert, 2023); C 1s at 290.84 eV in CH4 gas (as given by Wang and Chong, 2025). ", "known_errors": "Our lab check was on OH, water and small molecules on oxides, half of them on TiO₂. r²SCAN missed 14 measured shifts between two lines of one element in one sample by 0.30 eV on average, or 11% of their mean size (HSE06 by 0.31 eV and PBEsol by 0.29 eV), and by 1.1 at most, and had the right sign in 14 of the 14 of 0.2 eV or more. It missed 4 distances between lines of unlike elements by 0.34 eV on average, or 0.16% (HSE06 by 0.26 eV and PBEsol by 0.53 eV), and by 0.5 at most. That met our own marks. It had no case like this one, with such a species on this sort of substrate, so these values' errors may be larger. A transition metal's own line in a compound is less sure: r²SCAN missed 6 measured shifts of Ti, Cr, Fe and Co between gases by 0.45 eV on average, or 18% (HSE06 by 0.30 eV). The scale of Ta is set in a metallic crystal, and carries over to other materials less well. On such scales r²SCAN's binding energies of gases were off from measurements by -0.1 to +0.1 eV for Sn, -1.2 to -0.3 eV for Ti, -1.1 to -0.3 eV for Cr, +0.3 to +0.4 eV for Fe and +0.2 to +0.9 eV for Co (at most 0.3%), and no other element was tested. A distance between such a line and another element's has that error too, and shifts between like compounds should be surer. On the molecules by which we chose the PAW files, r²SCAN's shifts differed on average from those of all-electron PySCF, whose whole core relaxes, by 0.19 eV for Ta (6%; 3 molecules; 0.07 eV in the final-state part alone), 0.03 eV for O (2%; 8 molecules; 0.05 eV in the final-state part alone), 0.04 eV for N (1%; 8 molecules; 0.02 eV in the final-state part alone) and 0.05 eV for C (1%; 10 molecules; 0.03 eV in the final-state part alone). In tests on a few insulators and semiconductors, a line moved by 0.03 eV on average and 0.16 at most with the holes twice as far apart, at the same coverage (21 holes, in PBEsol); by 0.03 eV on average and 0.10 at most with a thicker slab (9 holes, in PBEsol); by 0.01 eV on average and 0.08 at most with a finer k-mesh (15 holes, in PBEsol); by 0.03 eV on average and 0.13 at most with a cutoff of 600 eV and exact projectors (9 holes, in r²SCAN). Between our thin slabs of one compound, the distance of the substrate's own lines from each other varies by up to about 0.4 eV (0.7 in SrTiO₃). No shift of a surface species from a free molecule was checked against measurements, and such a one also has the error of the face's vacuum level. The lines are for this coverage, and include the field of the species in the other cells. In three PBEsol tests outside metals, a quarter of the coverage moved a line by 0.14 to 0.37 eV, or 14 to 27% of the species' change to the vacuum level. A line also depends on its structure: bonds 0.02 Å shorter moved one molecule's Hf 4f by 0.22 eV.", "substrate": {"about": "Its own lines are of a hole on one atom near the clean slab's middle, which is only 6 Å under its outermost atoms, moved by their initial-state shifts to the mean of that element's atoms there.", "binding_energy_eV": {"Ta 4f7/2": {"r²SCAN": 31.09, "HSE06": 31.19, "PBEsol": 30.48}, "O 1s": {"r²SCAN": 535.23, "HSE06": 535.32, "PBEsol": 535.34}}, "standard_deviation_of_those_atoms'_levels_in_r²SCAN_eV": {"Ta": 0.24, "O": 0.39}, "electronic_permittivity_in_the_slab's_middle_in_r²SCAN": 4.7, "change_of_the_vacuum_level_from_the_clean_face's_in_r²SCAN_eV": -0.16}, "lines": [{"line": "Ta 4f7/2", "atom": "Ta1", "which_is": "Ta in C8H20N2OTa, bonded to 2 N and O, and to O of the surface", "atoms_like_it_with_itself": 1, "bond_lengths_ang": {"N": [1.78, 1.95], "O": [1.91], "surface O": [1.96]}, "height_over_the_clean_face's_outermost_heavy_atom_ang": 0.9, "binding_energy_eV": {"r²SCAN": 29.55, "HSE06": 29.46, "PBEsol": 29.09}, "shifts": [{"from": "the substrate's own line", "eV": {"r²SCAN": -1.53, "HSE06": -1.73, "PBEsol": -1.39}, "initial-state_part_in_r²SCAN_eV": -1.85, "final-state_part_in_r²SCAN_eV": 0.32}, {"from": "free Ta(NtBu)(NEt2)3's Ta bonded to 4 N", "eV": {"r²SCAN": 0.71, "HSE06": 0.74, "PBEsol": 0.64}, "initial-state_part_in_r²SCAN_eV": 1.22, "final-state_part_in_r²SCAN_eV": -0.51}], "in_r²SCAN": {"bader_charge_without_and_with_the_hole_e": [2.52, 2.35], "species'_gain_of_bader_electrons_with_the_hole": 0.23, "correction_for_the_hole's_images_already_included_eV": 2.83}}, {"line": "O 1s", "atom": "O2", "which_is": "O in C8H20N2OTa, bonded to H and Ta", "atoms_like_it_with_itself": 1, "bond_lengths_ang": {"H": [0.96], "Ta": [1.91]}, "height_over_the_clean_face's_outermost_heavy_atom_ang": 2.6, "binding_energy_eV": {"r²SCAN": 536.95, "HSE06": 536.96, "PBEsol": 536.95}, "shifts": [{"from": "the substrate's own line", "eV": {"r²SCAN": 1.72, "HSE06": 1.64, "PBEsol": 1.6}, "initial-state_part_in_r²SCAN_eV": 0.28, "final-state_part_in_r²SCAN_eV": 1.44}, {"from": "free H2O's O bonded to 2 H", "eV": {"r²SCAN": -2.95, "HSE06": -2.94, "PBEsol": -2.95}, "initial-state_part_in_r²SCAN_eV": 0.05, "final-state_part_in_r²SCAN_eV": -3.0}], "in_r²SCAN": {"bader_charge_without_and_with_the_hole_e": [-1.24, -0.73], "species'_gain_of_bader_electrons_with_the_hole": 0.13, "correction_for_the_hole's_images_already_included_eV": 3.05}}, {"line": "N 1s", "atom": "N3", "which_is": "N in C8H20N2OTa, bonded to C and Ta", "atoms_like_it_with_itself": 1, "bond_lengths_ang": {"C": [1.44], "Ta": [1.78]}, "height_over_the_clean_face's_outermost_heavy_atom_ang": 0.3, "binding_energy_eV": {"r²SCAN": 401.63, "HSE06": 401.72, "PBEsol": 401.79}, "shifts": [{"from": "free Ta(NtBu)(NEt2)3's N bonded to C and Ta", "eV": {"r²SCAN": 0.07, "HSE06": 0.11, "PBEsol": 0.0}, "initial-state_part_in_r²SCAN_eV": 0.73, "final-state_part_in_r²SCAN_eV": -0.66}], "in_r²SCAN": {"bader_charge_without_and_with_the_hole_e": [-1.29, -1.13], "species'_gain_of_bader_electrons_with_the_hole": 0.16, "correction_for_the_hole's_images_already_included_eV": 2.82}}, {"line": "C 1s", "atom": "C4", "which_is": "C in C8H20N2OTa, bonded to N and 3 C", "atoms_like_it_with_itself": 1, "bond_lengths_ang": {"N": [1.44], "C": [1.53, 1.53, 1.53]}, "height_over_the_clean_face's_outermost_heavy_atom_ang": 0.0, "binding_energy_eV": {"r²SCAN": 290.37, "HSE06": 290.46, "PBEsol": 290.44}, "shifts": [{"from": "free Ta(NtBu)(NEt2)3's C bonded to N and 3 C", "eV": {"r²SCAN": -0.44, "HSE06": -0.43, "PBEsol": -0.5}, "initial-state_part_in_r²SCAN_eV": 0.33, "final-state_part_in_r²SCAN_eV": -0.77}], "in_r²SCAN": {"bader_charge_without_and_with_the_hole_e": [0.48, -0.67], "species'_gain_of_bader_electrons_with_the_hole": 0.1, "correction_for_the_hole's_images_already_included_eV": 2.78}}, {"line": "N 1s", "atom": "N5", "which_is": "N in C8H20N2OTa, bonded to 2 C and Ta", "atoms_like_it_with_itself": 1, "bond_lengths_ang": {"C": [1.46, 1.47], "Ta": [1.95]}, "height_over_the_clean_face's_outermost_heavy_atom_ang": 0.9, "binding_energy_eV": {"r²SCAN": 402.9, "HSE06": 402.99, "PBEsol": 403.04}, "shifts": [{"from": "free Ta(NtBu)(NEt2)3's N bonded to 2 C and Ta", "eV": {"r²SCAN": 0.09, "HSE06": 0.14, "PBEsol": 0.05}, "initial-state_part_in_r²SCAN_eV": 0.82, "final-state_part_in_r²SCAN_eV": -0.73}], "in_r²SCAN": {"bader_charge_without_and_with_the_hole_e": [-1.26, -1.18], "species'_gain_of_bader_electrons_with_the_hole": 0.13, "correction_for_the_hole's_images_already_included_eV": 2.86}}, {"line": "C 1s", "atom": "C6", "which_is": "C in C8H20N2OTa, bonded to 2 H, N and C", "atoms_like_it_with_itself": 1, "bond_lengths_ang": {"H": [1.09, 1.1], "N": [1.46], "C": [1.52]}, "height_over_the_clean_face's_outermost_heavy_atom_ang": 0.5, "binding_energy_eV": {"r²SCAN": 290.1, "HSE06": 290.14, "PBEsol": 290.08}, "shifts": [{"from": "free Ta(NtBu)(NEt2)3's C bonded to 2 H, N and C (the mean of 6 such atoms, at 290.82 eV in r²SCAN, which lie from 290.63 to 291.03)", "eV": {"r²SCAN": -0.73, "HSE06": -0.72, "PBEsol": -0.76}, "initial-state_part_in_r²SCAN_eV": 0.06, "final-state_part_in_r²SCAN_eV": -0.79}], "in_r²SCAN": {"bader_charge_without_and_with_the_hole_e": [0.41, -0.74], "species'_gain_of_bader_electrons_with_the_hole": 0.09, "correction_for_the_hole's_images_already_included_eV": 2.85}}, {"line": "C 1s", "atom": "C7", "which_is": "C in C8H20N2OTa, bonded to 2 H, N and C", "atoms_like_it_with_itself": 1, "bond_lengths_ang": {"H": [1.1, 1.1], "N": [1.47], "C": [1.52]}, "height_over_the_clean_face's_outermost_heavy_atom_ang": 1.3, "binding_energy_eV": {"r²SCAN": 290.78, "HSE06": 290.84, "PBEsol": 290.75}, "shifts": [{"from": "free Ta(NtBu)(NEt2)3's C bonded to 2 H, N and C (the mean of 6 such atoms, at 290.82 eV in r²SCAN, which lie from 290.63 to 291.03)", "eV": {"r²SCAN": -0.04, "HSE06": -0.02, "PBEsol": -0.09}, "initial-state_part_in_r²SCAN_eV": 0.73, "final-state_part_in_r²SCAN_eV": -0.77}], "in_r²SCAN": {"bader_charge_without_and_with_the_hole_e": [0.41, -0.73], "species'_gain_of_bader_electrons_with_the_hole": 0.09, "correction_for_the_hole's_images_already_included_eV": 2.9}}, {"line": "C 1s", "atom": "C8", "which_is": "C in C8H20N2OTa, bonded to 3 H and C", "atoms_like_it_with_itself": 4, "bond_lengths_ang": {"H": [1.09, 1.09, 1.09], "C": [1.53]}, "height_over_the_clean_face's_outermost_heavy_atom_ang": -0.9, "binding_energy_eV": {"r²SCAN": 288.9, "HSE06": 288.94, "PBEsol": 288.89}, "shifts": [{"from": "free Ta(NtBu)(NEt2)3's C bonded to 3 H and C (the mean of 3 such atoms, at 289.68 eV in r²SCAN)", "eV": {"r²SCAN": -0.78, "HSE06": -0.77, "PBEsol": -0.85}, "initial-state_part_in_r²SCAN_eV": 0.21, "final-state_part_in_r²SCAN_eV": -0.99}], "in_r²SCAN": {"bader_charge_without_and_with_the_hole_e": [-0.03, -1.09], "species'_gain_of_bader_electrons_with_the_hole": 0.07, "range_of_the_like_atoms'_initial-state_shifts_from_this_one_eV": [-0.03, 0.09], "correction_for_the_hole's_images_already_included_eV": 2.68}}, {"line": "C 1s", "atom": "C9", "which_is": "C in C8H20N2OTa, bonded to 3 H and C", "atoms_like_it_with_itself": 1, "bond_lengths_ang": {"H": [1.09, 1.09, 1.09], "C": [1.52]}, "height_over_the_clean_face's_outermost_heavy_atom_ang": 0.2, "binding_energy_eV": {"r²SCAN": 289.72, "HSE06": 289.75, "PBEsol": 289.67}, "shifts": [{"from": "free Ta(NtBu)(NEt2)3's C bonded to 3 H and C (the mean of 6 such atoms, at 290.05 eV in r²SCAN, which lie from 289.90 to 290.23)", "eV": {"r²SCAN": -0.33, "HSE06": -0.31, "PBEsol": -0.39}, "initial-state_part_in_r²SCAN_eV": 0.57, "final-state_part_in_r²SCAN_eV": -0.9}], "in_r²SCAN": {"bader_charge_without_and_with_the_hole_e": [-0.01, -1.1], "species'_gain_of_bader_electrons_with_the_hole": 0.07, "correction_for_the_hole's_images_already_included_eV": 2.79}}, {"line": "O 1s", "atom": "O10", "which_is": "surface O bonded to Ta, and to Ta of the species", "atoms_like_it_with_itself": 1, "bond_lengths_ang": {"Ta": [1.86], "species Ta": [1.96]}, "height_over_the_clean_face's_outermost_heavy_atom_ang": -0.4, "binding_energy_eV": {"r²SCAN": 536.02, "HSE06": 536.06, "PBEsol": 536.04}, "shifts": [{"from": "the substrate's own line", "eV": {"r²SCAN": 0.78, "HSE06": 0.75, "PBEsol": 0.7}, "initial-state_part_in_r²SCAN_eV": 0.58, "final-state_part_in_r²SCAN_eV": 0.2}], "in_r²SCAN": {"bader_charge_without_and_with_the_hole_e": [-1.18, -0.71], "correction_for_the_hole's_images_already_included_eV": 2.66}}], "agreement_of_the_functionals": {"shifts_whose_sign_they_agree_on": 9, "shifts_whose_sign_they_disagree_on": 0, "other_shifts_within_0.1_eV_of_zero_in_one_or_more": 3, "their_mean_span": "0.10 eV, or 12% of the shifts' mean size"}, "clean_face's_top_atoms'_binding_energies_in_r²SCAN_eV": ["O bonded to H and Ta, 1.2 Å deep: 535.55", "O bonded to H and Ta, 0.3 Å deep: 537.35", "Ta bonded to 5 O, 3.6 Å deep: 30.95", "O bonded to H and 2 Ta, 1.8 Å deep: 536.95", "O bonded to 2 Ta, 3.0 Å deep: 535.31", "Ta bonded to 6 O, 2.8 Å deep: 30.89", "O bonded to 3 Ta, 2.8 Å deep: 535.59"], "structure": {"about": "In Å, with z along the outward normal. The atoms with lines are numbered, and the rest of the species and the slab's nearest atoms follow.", "cell_ang": [[11.128, 0.0, 0.0], [-0.443, 11.412, 0.0], [0.0, 0.0, 26.0]], "atoms": ["Ta1 0.00 0.00 0.00", "O2 -0.61 -0.44 1.76", "N3 1.24 -1.14 -0.57", "C4 1.96 -2.34 -0.90", "N5 0.73 1.81 0.02", "C6 2.00 2.43 -0.35", "C7 -0.34 2.72 0.45", "C8 3.14 -2.02 -1.82", "C9 -0.80 3.68 -0.65", "O10 -1.51 -0.01 -1.24", "C 2.48 -2.98 0.39", "C 1.01 -3.31 -1.62", "H 3.15 -2.30 0.91", "H 3.02 -3.91 0.17", "H 1.64 -3.23 1.05", "H 3.73 -2.93 -2.01", "H 3.82 -1.29 -1.36", "H 2.79 -1.63 -2.78", "H 0.64 -2.86 -2.55", "H 0.16 -3.54 -0.98", "H 1.53 -4.24 -1.88", "C 2.55 3.38 0.70", "H 2.64 2.88 1.67", "H 1.93 4.27 0.83", "H 3.54 3.71 0.39", "H 2.70 1.62 -0.52", "H 1.89 2.96 -1.30", "H -0.02 3.27 1.34", "H -1.20 2.12 0.78", "H 0.02 4.31 -0.99", "H -1.60 4.32 -0.26", "H -1.19 3.13 -1.50", "H -0.43 -1.22 2.29", "Ta -2.02 -0.47 -2.97", "H 2.88 0.46 -2.49", "H 4.10 2.59 -2.16", "H -1.65 6.03 -1.94", "O 5.91 -3.48 -3.39", "O -1.38 4.24 -3.90", "O 4.44 3.51 -2.10", "O 3.41 1.06 -3.03", "O -0.63 -1.07 -4.10", "O 1.88 -0.33 -5.01", "O 1.24 2.43 -3.94", "O -1.70 1.44 -3.71", "O -2.06 6.48 -2.68", "O -2.68 -2.22 -2.64", "O 2.70 -3.38 -5.09", "Ta 4.55 -3.88 -4.77", "O 4.65 -1.98 -5.17", "O 0.10 -4.54 -5.16", "O -3.76 0.07 -3.55", "H -3.95 4.84 -2.39", "O 4.42 -5.61 -3.84", "Ta 3.04 -1.53 -6.14", "Ta -0.39 2.77 -4.78"]}, "run_times": ["the ground state of a slab in VASP, in PBEsol and then r²SCAN and then HSE06, with its answer to a field (133 atoms): 2,247 s on 16 vCPUs (Intel Xeon).", "a core hole of a slab in VASP, in PBEsol and then r²SCAN and then HSE06, 10 runs (133 atoms): 1,151 to 1,800 s each on 16 vCPUs (AMD EPYC, Intel Xeon)."]}